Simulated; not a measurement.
{"formula": "Ba2PdAu", "space_group": "Fm-3m", "property": "orbital make-up of the electronic states", "method": {"name": "r²SCAN, with Löwdin's projections of the states", "program": "our DFT code", "known_error": "In our tests on 61 crystals, our DFT code and VASP agreed within 0.05 eV on a centre and 1 point on a share nine times in ten, but another choice of orbitals often changes a share by 10 to 60% of itself, and typically moves a centre by 0.1 eV, or by 0.3 for an early metal's d and 0.7 for a metal's p."}, "notes": ["Our DFT code projects the states on free atoms' orbitals, made orthogonal by Löwdin's method, and our own script averages over energy, so counts and shares are approximate.", "A shell's centre is the mean energy of the middle 80% of its filled states, over all its element's atoms, and its marks are the means around their 10% and 90% points. Its count includes its share of the bonds, so a formally empty shell has one too.", "Energies are from the Fermi level, and states are counted down to −12 eV, or −17 for Ba 5p. A shell may have gaps between its marks, so its centre is a mean and needn't be a level. Weight in a distant band can pull a mark far out, and the centre too.", "Densities of states are of both spins, and are converged to about 5%, except beside narrow peaks and in dips. Those at the Fermi level are averaged over about 0.1 eV, so beside a steep edge they take in its tail.", "The rest of the states lies in shells that aren't named, such as most elements' outer s, or in no orbital, as between the atoms. Most metals' empty p shells aren't projected on, so their neighbours' counts and shares take in part of that weight.", "The empty d shell of Ba is projected on for the shares, and not for the counts.", "The d shell of Ba is wide enough to take in part of the neighbours' states, so its weight at the Fermi level can be too high.", "These states are calculated without spin–orbit coupling, which would split Au 5d and Ba 5p."], "caution": "The crystal's structure or ground state is in some doubt; see the notes after the results.", "structure": {"cell": {"a": 7.851}, "sites": [["Ba", "8c", 0.25, 0.25, 0.25], ["Pd", "4a", 0, 0, 0], ["Au", "4b", 0.5, 0.5, 0.5]], "relaxed_in": "r²SCAN", "starting_structure": "a calculated one from the Alexandria database"}, "values": {"filled_shells": {"Ba 5p": {"electrons_per_atom": 6.0, "centre_eV": -14.22, "lower_mark_eV": -14.6, "upper_mark_eV": -13.8}, "Pd 4d": {"electrons_per_atom": 9.7, "centre_eV": -2.54, "lower_mark_eV": -2.7, "upper_mark_eV": -2.3}, "Au 5d": {"electrons_per_atom": 9.8, "centre_eV": -4.74, "lower_mark_eV": -4.8, "upper_mark_eV": -4.6}}, "states_at_the_fermi_level_per_eV_per_atom": 0.48, "mean_states_per_eV_per_atom_in_ranges_from_the_fermi_level": {"−1.5 to 0 eV": 0.2, "−0.3 to 0 eV": 0.4, "0 to 0.3 eV": 0.64, "0 to 1.5 eV": 0.78}, "shares_at_the_fermi_level_percent": {"Ba 5d": 68, "Pd 4d": 4, "Au 5d": 2, "the rest": 26}, "states_at_the_fermi_level_per_eV_per_atom_of_its_element": {"Ba 5d": 0.66, "Pd 4d": 0.08, "Au 5d": 0.032}}, "ground_state": {"method": "r²SCAN", "program": "our DFT code", "energy_above_hull_meV_per_atom": 40, "magnetic_order": "none"}, "notes_on_the_results": {"notes": ["Within 1.5 eV of the Fermi level the density of states, per eV and atom and averaged over about 0.1 eV, is highest (1.21) at the upper end of that range. Within 1.5 eV of the Fermi level it is lowest (0.020) at −1.20 eV.", "The remaining notes are on the crystal's structure and ground state.", "The crystal lies 40 meV per atom above another structure of this formula, one from OQMD in space group P2_1/m."]}, "run_times": {"this_property": ["Our DFT code, r²SCAN single point with density of states, 2 runs (4 atoms, 8×8×8 k-mesh, 15×15×15 k-mesh for the density of states): 23 to 26 s each on 4 vCPUs (Intel Xeon).", "Of these, the runs added for the analysis of the shells (methods run: r²SCAN) used 1.7 vCPU-minutes.", "Of these, the runs added for the analysis of the Fermi level (methods run: r²SCAN) used 92 vCPU-seconds.", "A calculation may also rest on runs that weren't added for it."]}}